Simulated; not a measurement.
{"formula": "Mn3CoAs2", "space_group": "P-4m2", "property": "magnetic ground state among collinear orders", "method": {"name": "r²SCAN", "program": "dft", "known_error": "On metals of V to Ni other than oxides and halides in our tests, it told rightly whether a magnet has a net moment or is an antiferromagnet in 82 of 96, made strong magnets' net moments 14% too large on average, and gave moments to 13 of 22 that have no magnetic order. Its competing phases and elements may have used any of our builds. Put on one zero, their energies agreed within 0.13 meV per atom in nine of ten, but about one magnetic run in fifty ended in another state."}, "notes": ["The moments are spins alone, and a site's is that within a sphere whose radius is about 0.4 of its atom's shortest bond.", "A label such as Mn1 counts that element's sites, in the structure's order.", "r²SCAN puts the magnetic metals Cr, Fe and Co too low in energy beside many of their compounds, so one that has been made can seem unstable, most of all where that element is among its competing phases.", "Plain r²SCAN's moments in the antiferromagnetic metals that we tested were about right where the measured ones are large, but 1 to 2 μB too high where those are about 2 μB or less. Plain r²SCAN also gives moments, small or large, to many metals that have no magnetic order.", "r²SCAN's large moments on Mn made several metals' volumes over 5% too large in our tests."], "caution": "Some of these results are doubtful; see the notes after them.", "values": {"magnetic_order": "antiferromagnetic", "kind_of_order_is_decided_in_this_method": true, "net_moment_μB_per_formula_unit": 0.0, "site_moments_μB": {"Mn1": [3.39, -3.39], "Mn2": [3.95, -3.95], "Co": [1.49, -1.49]}, "list_of_orders": [{"order": "the ground state's order (spins opposed in none of the Co–Mn1 pairs at 2.65 Å, all of the Mn1–Mn2 pairs at 2.80 Å and all of the Mn2–Mn2 pairs at 3.45 Å)", "energy_meV_per_magnetic_atom": -117}, {"order": "spins opposed in none of the Co–Mn1 pairs at 2.65 Å, half of the Mn1–Mn2 pairs at 2.80 Å and all of the Mn2–Mn2 pairs at 3.45 Å", "energy_meV_per_magnetic_atom": -100}, {"order": "spins opposed in none of the Co–Mn1 pairs at 2.65 Å, all of the Mn1–Mn2 pairs at 2.80 Å and none of the Mn2–Mn2 pairs at 3.45 Å", "energy_meV_per_magnetic_atom": -98}, {"order": "spins opposed in all of the Co–Mn1 pairs at 2.65 Å, all of the Mn1–Mn2 pairs at 2.80 Å and all of the Mn2–Mn2 pairs at 3.45 Å", "energy_meV_per_magnetic_atom": -21}, {"order": "parallel spins", "energy_meV_per_magnetic_atom": 0}]}, "structure": {"cell": {"a": 3.781, "c": 6.252}, "sites": [["Mn", "1a", 0, 0, 0], ["Mn", "2g", 0, 0.5, 0.3294], ["Co", "1b", 0.5, 0.5, 0], ["As", "2g", 0, 0.5, 0.736]], "relaxed_in": "r²SCAN", "starting_structure": "a calculated one from the Alexandria database"}, "ground_state": {"method": "r²SCAN", "program": "dft", "energy_above_hull_meV_per_atom": 16}, "notes_on_the_results": {"notes": ["By their coarse meshes of k-points, the list's energies can be several meV off.", "Spins are parallel out to 2.67 Å, and opposed in all of the Co–Mn2 pairs at 2.80 Å and in all of the Mn1–Mn2 pairs at 2.80 Å. The spins form alternating (001) layers, 2.1 Å apart.", "This is the lowest state found from 11 collinear starts. The list's distances and energies, per Mn or Co atom, are from rougher runs with fewer k-points, on the structure relaxed from parallel spins. With the two compared states relaxed and with the full k-points, this state lies 125 meV per Mn or Co atom below parallel spins. The list leaves out further states, from −56 up."]}}